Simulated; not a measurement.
{"material": "Al₃Sc(111) on LaInO₃(100) (orthorhombic perovskite structure)", "family": "metal films on ceramics with which they would react", "design": {"metal": "Al3Sc(111)", "substrate": "LaInO3(100)"}, "interface": "Al₃Sc(111) on LaInO₃(100) (orthorhombic perovskite structure)", "metal_structure": "L1₂", "model": "A clean film on a clean face, at 0 K. It is strained to a common cell with at least six of its atoms to a layer, and never to a smaller one or a multiple of that, even where the two lattices match, so it usually meets the face at many different sites. The work of adhesion is the work to part them, or twice the metal's surface energy if that is less. The contact angle follows from it by the Young–Dupré equation.", "method": "r²SCAN+rVV10 with PAW at 450 eV, in the DFT code. The learned potential PET-MAD searched for the face's reconstruction and the film's placing, and DFT relaxed the lowest that it found, with the ceramic's lower half held and the film's outer layers rigid. There is no dipole correction. Each material's crystal and surface energy, and an insulator's band edges, were calculated once beforehand, and aren't among this design's timed runs.", "check_against_measurements": {"summary": "This method failed its check. On 45 pairs that would react, changes in the work of adhesion were 1.3 J/m² from those of liquid drops, mostly read at second hand, where 0.45 was allowed and predicting none gives 0.94. Under half of the large changes had the right sign. The drops' works were divided by 0.78, for temperature. A real drop lies on the products of its reaction, while this film lies on the unreacted crystal. The angle was not scored, and the height and any barrier are unchecked.", "properties": {}}, "warnings": ["A barrier below about 1 eV may be no barrier at all, since r²SCAN's Fermi level stops near its own conduction edge, which lies up to 0.8 eV below HSE06's.", "The film is perfectly ordered, and none of its elements is let gather at a face. Its contact angle is only formal."], "work_of_adhesion_J_per_m2": 1.95, "work_to_part_J_per_m2": 1.95, "work_to_part_before_sides_relax_J_per_m2": 4.98, "work_to_part_by_PET_MAD_J_per_m2": 1.61, "given_back_as_sides_relax_J_per_m2": {"film": 0.13, "ceramic": 2.9}, "contact_angle_degrees": 73, "metal_surface_energy_J_per_m2": 1.5, "ceramic_surface_energy_mean_of_both_faces_J_per_m2": 1.37, "first_layer_above_highest_ceramic_atom_angstrom": 0.87, "first_layer_to_nearest_ceramic_atom": {"Al–O": {"least_angstrom": 1.76, "mean_angstrom": 2.32, "film_atoms": 15, "film_atoms_near_the_least": 10, "near_means_within_angstrom": 0.35}, "Al–La": {"least_angstrom": 3.2, "mean_angstrom": 3.71, "film_atoms": 15, "film_atoms_near_the_least": 5, "near_means_within_angstrom": 0.35}, "Al–In": {"least_angstrom": 2.8, "mean_angstrom": 3.36, "film_atoms": 15, "film_atoms_near_the_least": 7, "near_means_within_angstrom": 0.35}, "Sc–O": {"least_angstrom": 2.0, "mean_angstrom": 2.12, "film_atoms": 5, "film_atoms_near_the_least": 5, "near_means_within_angstrom": 0.35}, "Sc–La": {"least_angstrom": 3.23, "mean_angstrom": 3.66, "film_atoms": 5, "film_atoms_near_the_least": 1, "near_means_within_angstrom": 0.35}, "Sc–In": {"least_angstrom": 3.11, "mean_angstrom": 3.4, "film_atoms": 5, "film_atoms_near_the_least": 4, "near_means_within_angstrom": 0.35}}, "in_the_top_angstrom_of_a_cell_of_the_bare_face": "3 O, 1 La and 2 In", "area_angstrom2": 141.0, "film_principal_strains": [0.048, -0.0665], "angle_as_laid_between_film_shortest_in_plane_bond_and_face_shortest_repeat_degrees": 0.0, "k_mesh": [5, 1, 1], "electron_barrier_with_HSE06_edges_eV": 0.73, "ceramic_HSE06_gap_on_its_mesh_eV": 4.39, "barrier_range_over_the_middle_atoms_eV": 0.81, "barrier_definition": "The bulk's HSE06 conduction edge, lined up on the electrostatic potential at the slab's middle atoms, less the slab's r²SCAN+rVV10 Fermi level. The range is the span of those atoms' line-ups. That span is between single sites of a thin, relaxed slab, and isn't the mean's error. In 173 test designs the innermost atoms alone moved the mean by at most about 0.25 eV.", "bulk_HSE06_and_r2SCAN_edges_seconds_on_16_CPUs": 162, "crystals": ["LaInO₃ is indexed in Pnma, with a = 5.934 Å, b = 8.219 Å, c = 5.718 Å, as DFT relaxed it. It started from the Crystallography Open Database's entry 2013696, which PET-MAD relaxed first.", "Al₃Sc is indexed in Pm-3m, with a = 4.079 Å, as DFT relaxed it. It started from the Materials Project's entry mp-2121, which PET-MAD relaxed first."], "structure_relaxed_by_PET_MAD": {"cell_angstrom": [[0.0, 5.718, 0.0], [-24.657, 0.0, 0.0], [0.0, 0.0, 30.759]], "elements": ["O", "O", "O", "O", "O", "O", "La", "La", "La", "O", "O", "O", "In", "In", "In", "In", "In", "In", "O", "O", "O", "La", "La", "La", "O", "O", "O", "O", "O", "O", "O", "O", "O", "O", "O", "O", "La", "La", "La", "O", "O", "O", "In", "In", "In", "In", "In", "In", "O", "O", "O", "La", "La", "La", "O", "O", "O", "O", "O", "O", "O", "O", "O", "O", "O", "O", "La", "La", "La", "O", "O", "O", "In", "In", "In", "In", "In", "In", "O", "O", "O", "La", "La", "La", "O", "O", "O", "O", "O", "O", "O", "O", "O", "O", "O", "O", "La", "La", "La", "O", "O", "O", "In", "In", "In", "In", "In", "In", "O", "O", "O", "La", "La", "La", "O", "O", "O", "O", "O", "O", "Al", "Al", "Al", "Al", "Al", "Al", "Al", "Al", "Al", "Al", "Al", "Al", "Al", "Al", "Al", "Sc", "Sc", "Sc", "Sc", "Sc", "Al", "Al", "Al", "Al", "Al", "Al", "Al", "Al", "Al", "Al", "Al", "Al", "Al", "Al", "Al", "Sc", "Sc", "Sc", "Sc", "Sc", "Al", "Al", "Al", "Al", "Al", "Al", "Al", "Al", "Al", "Al", "Al", "Al", "Al", "Al", "Al", "Sc", "Sc", "Sc", "Sc", "Sc", "Al", "Al", "Al", "Al", "Al", "Al", "Al", "Al", "Al", "Al", "Al", "Al", "Al", "Al", "Al", "Sc", "Sc", "Sc", "Sc", "Sc"], "positions_angstrom": [[-4.254, 1.949, 5.5], [-12.473, 1.949, 5.5], [-20.692, 1.949, 5.5], [-8.079, 1.949, 5.5], [-16.298, 1.949, 5.5], [-24.517, 1.949, 5.5], [-2.056, 2.728, 6.146], [-10.276, 2.728, 6.146], [-18.495, 2.728, 6.146], [-6.166, 5.07, 6.036], [-14.385, 5.07, 6.036], [-22.604, 5.07, 6.036], [-24.543, 0.088, 6.436], [-8.105, 0.088, 6.436], [-16.324, 0.088, 6.436], [-4.227, 0.088, 6.436], [-12.446, 0.088, 6.436], [-20.666, 0.088, 6.436], [-2.057, 0.398, 6.503], [-10.276, 0.398, 6.503], [-18.495, 0.398, 6.503], [-6.167, 2.8, 6.546], [-14.386, 2.8, 6.546], [-22.605, 2.8, 6.546], [-3.632, 4.03, 7.494], [-11.851, 4.03, 7.494], [-20.07, 4.03, 7.494], [-0.48, 4.03, 7.493], [-8.699, 4.03, 7.493], [-16.918, 4.03, 7.493], [-4.57, 1.062, 8.282], [-12.79, 1.062, 8.282], [-21.009, 1.062, 8.282], [-7.757, 1.064, 8.28], [-15.976, 1.064, 8.28], [-24.195, 1.064, 8.28], [-2.056, 5.594, 8.975], [-10.276, 5.594, 8.975], [-18.495, 5.594, 8.975], [-6.165, 3.534, 9.017], [-14.384, 3.534, 9.017], [-22.603, 3.534, 9.017], [-24.623, 2.884, 9.302], [-8.184, 2.884, 9.302], [-16.404, 2.884, 9.302], [-4.146, 2.883, 9.303], [-12.365, 2.883, 9.303], [-20.584, 2.883, 9.303], [-2.055, 2.26, 9.425], [-10.274, 2.26, 9.425], [-18.493, 2.26, 9.425], [-6.165, 0.092, 9.75], [-14.384, 0.092, 9.75], [-22.603, 0.092, 9.75], [-3.622, 4.599, 10.513], [-11.841, 4.599, 10.513], [-20.06, 4.599, 10.513], [-0.487, 4.599, 10.513], [-8.706, 4.599, 10.513], [-16.926, 4.599, 10.513], [-4.486, 1.812, 11.206], [-12.85, 1.765, 11.092], [-21.002, 1.776, 11.19], [-7.662, 1.771, 11.12], [-16.048, 1.809, 11.222], [-24.203, 1.8, 11.181], [-2.057, 2.983, 11.952], [-10.298, 2.99, 12.127], [-18.472, 2.969, 11.918], [-6.12, 5.188, 12.299], [-14.445, 5.194, 12.269], [-22.61, 5.14, 12.222], [-0.027, 0.015, 12.297], [-8.241, 0.061, 12.239], [-16.504, 0.017, 12.333], [-4.046, 0.022, 12.291], [-12.306, 0.046, 12.203], [-20.522, -0.0, 12.305], [-2.032, 0.687, 12.568], [-10.271, 0.646, 12.403], [-18.518, 0.673, 12.58], [-6.167, 2.782, 12.637], [-14.308, 2.812, 12.598], [-22.585, 2.78, 12.657], [-3.568, 4.044, 13.636], [-11.946, 4.082, 13.428], [-20.044, 3.964, 13.518], [-0.552, 4.042, 13.647], [-8.665, 4.174, 13.578], [-17.035, 3.972, 13.643], [-4.377, 1.121, 14.18], [-12.755, 1.227, 13.966], [-20.89, 1.072, 14.217], [-7.772, 1.217, 14.061], [-16.239, 0.975, 14.314], [-24.258, 1.189, 14.096], [-2.063, 5.654, 14.9], [-10.325, 5.73, 14.768], [-18.522, 5.621, 14.921], [-6.209, 3.371, 14.886], [-14.329, 3.353, 14.864], [-22.613, 3.511, 14.921], [0.052, 2.856, 15.5], [-8.381, 2.909, 15.415], [-16.359, 2.807, 15.477], [-4.167, 2.802, 15.506], [-12.26, 2.814, 15.498], [-20.507, 2.854, 15.448], [-1.988, 2.311, 16.031], [-10.321, 2.313, 14.765], [-18.391, 1.689, 16.549], [-6.175, 5.652, 15.147], [-14.203, 5.624, 15.14], [-22.687, 5.746, 15.351], [-3.556, 5.597, 16.982], [-12.069, 4.953, 16.075], [-20.642, 5.361, 17.139], [-0.404, 5.113, 16.596], [-7.659, 6.263, 17.044], [-17.646, 5.044, 17.125], [-26.523, 8.45, 17.915], [-21.548, 6.486, 18.287], [-41.163, 4.018, 18.142], [-36.197, 7.558, 18.167], [-31.379, 5.185, 18.3], [-24.163, 4.463, 18.122], [-19.225, 7.977, 18.072], [-38.997, 5.634, 18.363], [-33.953, 9.186, 18.117], [-29.015, 6.859, 18.124], [-24.001, 7.51, 18.134], [-19.133, 5.028, 18.189], [-38.796, 8.432, 18.104], [-33.872, 6.264, 18.126], [-28.95, 4.072, 17.972], [-26.504, 5.684, 18.266], [-21.585, 9.283, 18.187], [-41.41, 6.884, 18.008], [-36.444, 4.688, 18.036], [-31.44, 8.061, 18.065], [-28.173, 5.464, 20.537], [-23.234, 8.835, 20.519], [-18.351, 6.547, 20.399], [-38.044, 4.299, 20.518], [-33.123, 7.717, 20.44], [-25.668, 7.202, 20.539], [-20.782, 4.879, 20.582], [-40.463, 8.299, 20.5], [-35.53, 6.032, 20.532], [-30.614, 3.691, 20.548], [-25.668, 4.303, 20.524], [-20.77, 7.746, 20.561], [-40.539, 5.46, 20.528], [-35.551, 8.933, 20.517], [-30.623, 6.615, 20.504], [-28.12, 8.339, 20.438], [-23.257, 5.975, 20.527], [-18.32, 3.677, 20.534], [-37.984, 7.169, 20.568], [-33.081, 4.859, 20.58], [-24.862, 5.796, 22.904], [-19.931, 9.227, 22.904], [-39.657, 6.94, 22.904], [-34.725, 4.653, 22.904], [-29.794, 8.083, 22.904], [-27.328, 4.081, 22.904], [-22.397, 7.512, 22.904], [-42.122, 5.224, 22.904], [-37.191, 8.655, 22.904], [-32.26, 6.368, 22.904], [-27.328, 6.94, 22.904], [-22.397, 4.653, 22.904], [-42.122, 8.083, 22.904], [-37.191, 5.796, 22.904], [-32.26, 9.227, 22.904], [-24.862, 8.655, 22.904], [-19.931, 6.368, 22.904], [-39.657, 4.081, 22.904], [-34.725, 7.512, 22.904], [-29.794, 5.224, 22.904], [-26.506, 8.464, 25.259], [-21.575, 6.177, 25.259], [-41.3, 3.89, 25.259], [-36.369, 7.321, 25.259], [-31.438, 5.034, 25.259], [-24.04, 4.462, 25.259], [-19.109, 7.893, 25.259], [-38.835, 5.606, 25.259], [-33.903, 9.036, 25.259], [-28.972, 6.749, 25.259], [-24.04, 7.321, 25.259], [-19.109, 5.034, 25.259], [-38.835, 8.464, 25.259], [-33.903, 6.177, 25.259], [-28.972, 3.89, 25.259], [-26.506, 5.606, 25.259], [-21.575, 9.036, 25.259], [-41.3, 6.749, 25.259], [-36.369, 4.462, 25.259], [-31.438, 7.893, 25.259]]}, "structure_relaxed_by_DFT": {"cell_angstrom": [[0.0, 5.718, 0.0], [-24.657, 0.0, 0.0], [0.0, 0.0, 30.759]], "elements": ["O", "O", "O", "O", "O", "O", "La", "La", "La", "O", "O", "O", "In", "In", "In", "In", "In", "In", "O", "O", "O", "La", "La", "La", "O", "O", "O", "O", "O", "O", "O", "O", "O", "O", "O", "O", "La", "La", "La", "O", "O", "O", "In", "In", "In", "In", "In", "In", "O", "O", "O", "La", "La", "La", "O", "O", "O", "O", "O", "O", "O", "O", "O", "O", "O", "O", "La", "La", "La", "O", "O", "O", "In", "In", "In", "In", "In", "In", "O", "O", "O", "La", "La", "La", "O", "O", "O", "O", "O", "O", "O", "O", "O", "O", "O", "O", "La", "La", "La", "O", "O", "O", "In", "In", "In", "In", "In", "In", "O", "O", "O", "La", "La", "La", "O", "O", "O", "O", "O", "O", "Al", "Al", "Al", "Al", "Al", "Al", "Al", "Al", "Al", "Al", "Al", "Al", "Al", "Al", "Al", "Sc", "Sc", "Sc", "Sc", "Sc", "Al", "Al", "Al", "Al", "Al", "Al", "Al", "Al", "Al", "Al", "Al", "Al", "Al", "Al", "Al", "Sc", "Sc", "Sc", "Sc", "Sc", "Al", "Al", "Al", "Al", "Al", "Al", "Al", "Al", "Al", "Al", "Al", "Al", "Al", "Al", "Al", "Sc", "Sc", "Sc", "Sc", "Sc", "Al", "Al", "Al", "Al", "Al", "Al", "Al", "Al", "Al", "Al", "Al", "Al", "Al", "Al", "Al", "Sc", "Sc", "Sc", "Sc", "Sc"], "positions_angstrom": [[-4.254, 1.949, 5.5], [-12.473, 1.949, 5.5], [-20.692, 1.949, 5.5], [-8.079, 1.949, 5.5], [-16.298, 1.949, 5.5], [-24.517, 1.949, 5.5], [-2.056, 2.728, 6.146], [-10.276, 2.728, 6.146], [-18.495, 2.728, 6.146], [-6.166, 5.07, 6.036], [-14.385, 5.07, 6.036], [-22.604, 5.07, 6.036], [-24.543, 0.088, 6.436], [-8.105, 0.088, 6.436], [-16.324, 0.088, 6.436], [-4.227, 0.088, 6.436], [-12.446, 0.088, 6.436], [-20.666, 0.088, 6.436], [-2.057, 0.398, 6.503], [-10.276, 0.398, 6.503], [-18.495, 0.398, 6.503], [-6.167, 2.8, 6.546], [-14.386, 2.8, 6.546], [-22.605, 2.8, 6.546], [-3.632, 4.03, 7.494], [-11.851, 4.03, 7.494], [-20.07, 4.03, 7.494], [-0.48, 4.03, 7.493], [-8.699, 4.03, 7.493], [-16.918, 4.03, 7.493], [-4.57, 1.062, 8.282], [-12.79, 1.062, 8.282], [-21.009, 1.062, 8.282], [-7.757, 1.064, 8.28], [-15.976, 1.064, 8.28], [-24.195, 1.064, 8.28], [-2.056, 5.594, 8.975], [-10.276, 5.594, 8.975], [-18.495, 5.594, 8.975], [-6.165, 3.534, 9.017], [-14.384, 3.534, 9.017], [-22.603, 3.534, 9.017], [-24.623, 2.884, 9.302], [-8.184, 2.884, 9.302], [-16.404, 2.884, 9.302], [-4.146, 2.883, 9.303], [-12.365, 2.883, 9.303], [-20.584, 2.883, 9.303], [-2.055, 2.26, 9.425], [-10.274, 2.26, 9.425], [-18.493, 2.26, 9.425], [-6.165, 0.092, 9.75], [-14.384, 0.092, 9.75], [-22.603, 0.092, 9.75], [-3.622, 4.599, 10.513], [-11.841, 4.599, 10.513], [-20.06, 4.599, 10.513], [-0.487, 4.599, 10.513], [-8.706, 4.599, 10.513], [-16.926, 4.599, 10.513], [-4.506, 1.796, 11.179], [-12.85, 1.771, 11.115], [-21.038, 1.781, 11.18], [-7.688, 1.772, 11.127], [-16.03, 1.805, 11.165], [-24.186, 1.793, 11.175], [-2.036, 2.979, 11.942], [-10.331, 2.964, 12.133], [-18.477, 2.984, 11.924], [-6.139, 5.174, 12.216], [-14.425, 5.106, 12.133], [-22.62, 5.102, 12.194], [-0.024, 0.013, 12.319], [-8.25, 0.054, 12.266], [-16.474, 0.008, 12.264], [-4.053, 0.026, 12.287], [-12.338, 0.019, 12.225], [-20.537, 0.019, 12.299], [-2.025, 0.696, 12.596], [-10.295, 0.618, 12.407], [-18.514, 0.7, 12.546], [-6.159, 2.801, 12.628], [-14.372, 2.766, 12.665], [-22.592, 2.77, 12.732], [-3.559, 4.011, 13.466], [-11.993, 4.038, 13.452], [-20.028, 4.026, 13.483], [-0.511, 4.018, 13.685], [-8.699, 4.161, 13.59], [-17.026, 4.034, 13.582], [-4.382, 1.07, 14.204], [-12.827, 1.19, 13.992], [-20.928, 1.072, 14.199], [-7.744, 1.217, 14.076], [-16.07, 1.0, 14.091], [-24.222, 1.192, 14.087], [-2.096, 5.59, 14.912], [-10.37, 5.706, 14.797], [-18.448, 5.619, 14.828], [-6.157, 3.395, 14.878], [-14.478, 3.341, 14.973], [-22.479, 3.457, 15.08], [0.06, 2.802, 15.594], [-8.387, 2.89, 15.396], [-16.56, 2.686, 15.424], [-4.077, 2.83, 15.432], [-12.288, 2.784, 15.485], [-20.306, 2.809, 15.402], [-1.856, 1.623, 16.655], [-10.335, 2.268, 14.741], [-18.756, 1.043, 17.296], [-6.184, 5.659, 15.237], [-14.273, 5.606, 15.233], [-22.683, 5.71, 15.379], [-3.777, 5.513, 17.036], [-12.118, 4.903, 16.093], [-20.826, 5.259, 17.146], [-0.418, 4.929, 16.601], [-7.75, 6.275, 17.108], [-17.412, 4.858, 16.913], [-26.618, 8.435, 18.108], [-21.567, 6.484, 18.329], [-41.216, 3.968, 18.229], [-36.311, 7.542, 18.157], [-31.492, 5.152, 18.332], [-24.252, 4.434, 18.202], [-19.321, 8.069, 18.324], [-39.03, 5.62, 18.428], [-34.048, 9.176, 18.148], [-29.156, 6.812, 18.162], [-23.982, 7.499, 18.189], [-19.095, 5.087, 17.949], [-38.923, 8.421, 18.113], [-33.977, 6.247, 18.143], [-29.055, 3.971, 17.967], [-26.607, 5.686, 18.133], [-21.656, 9.303, 18.192], [-41.452, 6.844, 18.103], [-36.507, 4.673, 18.059], [-31.548, 8.033, 18.125], [-28.272, 5.437, 20.533], [-23.299, 8.863, 20.582], [-18.385, 6.622, 20.581], [-38.1, 4.327, 20.587], [-33.217, 7.716, 20.484], [-25.759, 7.204, 20.509], [-20.811, 4.961, 20.581], [-40.549, 8.309, 20.564], [-35.595, 6.047, 20.561], [-30.702, 3.71, 20.594], [-25.779, 4.321, 20.536], [-20.826, 7.796, 20.61], [-40.589, 5.466, 20.567], [-35.636, 8.943, 20.539], [-30.716, 6.606, 20.55], [-28.238, 8.311, 20.468], [-23.324, 5.986, 20.531], [-18.374, 3.779, 20.515], [-38.046, 7.196, 20.578], [-33.163, 4.855, 20.589], [-24.942, 5.823, 22.932], [-20.011, 9.253, 22.932], [-39.736, 6.966, 22.932], [-34.805, 4.679, 22.932], [-29.874, 8.11, 22.932], [-27.408, 4.107, 22.932], [-22.476, 7.538, 22.932], [-42.202, 5.251, 22.932], [-37.271, 8.682, 22.932], [-32.339, 6.394, 22.932], [-27.408, 6.966, 22.932], [-22.476, 4.679, 22.932], [-42.202, 8.11, 22.932], [-37.271, 5.823, 22.932], [-32.339, 9.253, 22.932], [-24.942, 8.682, 22.932], [-20.011, 6.394, 22.932], [-39.736, 4.107, 22.932], [-34.805, 7.538, 22.932], [-29.874, 5.251, 22.932], [-26.586, 8.491, 25.287], [-21.654, 6.204, 25.287], [-41.38, 3.917, 25.287], [-36.449, 7.347, 25.287], [-31.517, 5.06, 25.287], [-24.12, 4.488, 25.287], [-19.189, 7.919, 25.287], [-38.915, 5.632, 25.287], [-33.983, 9.063, 25.287], [-29.052, 6.776, 25.287], [-24.12, 7.347, 25.287], [-19.189, 5.06, 25.287], [-38.915, 8.491, 25.287], [-33.983, 6.204, 25.287], [-29.052, 3.917, 25.287], [-26.586, 5.632, 25.287], [-21.654, 9.063, 25.287], [-41.38, 6.776, 25.287], [-36.449, 4.488, 25.287], [-31.517, 7.919, 25.287]]}, "notes_on_the_results": {"warnings": ["The ceramic's top, from which the height is taken, is at its highest O, and 1.16 Å above the bare face's. Of the atoms in its outer 1 Å, 7 of 9 O have risen by 0.46 to 1.69 Å, 6 of 6 In have risen by 0.19 to 0.39 Å, 1 of 9 O has sunk by 0.86 Å and 3 of 3 La have sunk by 0.11 to 0.26 Å. The rest have kept their heights within 0.1 Å.", "Relaxed from where they part, the two sides would give 2.03 J/m². The work to part is less, since a side lies lower when it's relaxed as it was first made.", "By PET-MAD's energies of known phases, these two would react, by 0.67 eV an atom. This is their contact before any new phase has grown."]}, "run_times": ["search of a film's placings with PET-MAD (200 atoms): 395 s on 16 vCPUs (AMD EPYC).", "r²SCAN+rVV10 relaxation of a slab, 6 runs (80 to 200 atoms): 56 to 3,348 s each on 16 vCPUs (AMD EPYC, Intel Xeon).", "r²SCAN+rVV10 levels of a slab (200 atoms): 157 s on 16 vCPUs (Intel Xeon)."]}